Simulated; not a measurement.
{"formula": "BaLaN4", "space_group": "C2", "property": "electric field gradients and quadrupole couplings", "method": {"name": "r²SCAN", "program": "dft", "known_error": "In our tests on 74 crystals, 83 quadrupole couplings of various elements lay typically 10% from the measured ones, and within 25% four times in five, though small ones can be far off."}, "notes": ["The gradients are for atoms at rest. Vzz is the tensor's principal value of largest size. A coupling is the size of eQVzz/h, for the isotope's tabulated quadrupole moment Q (Stone, IAEA, INDC(NDS)-0833, 2021). A site's number counts its element's sites in the structure's order."], "caution": "Some of these results are doubtful; see the notes after them.", "structure": {"cell": {"a": 6.852, "b": 4.218, "c": 6.98, "beta": 103.99}, "sites": [["Ba", "2a", 0, 0, 0], ["La", "2b", 0, 0.4072, 0.5], ["N", "4c", 0.195, 0.8363, 0.6808], ["N", "4c", 0.2059, 0.5607, 0.2255]], "relaxed_in": "r²SCAN", "starting_structure": "a calculated one from the Open Quantum Materials Database"}, "values": {"sites": {"Ba": {"Vzz_1e21_V_per_m2": 5.6, "asymmetry": 0.07, "isotope": "137Ba", "quadrupole_coupling_size_MHz": 32.0, "highest_NQR_line_MHz": 16.0}, "La": {"Vzz_1e21_V_per_m2": 9.44, "asymmetry": 0.28, "isotope": "139La", "quadrupole_coupling_size_MHz": 47.0, "highest_NQR_line_MHz": 10.0}, "N1": {"Vzz_1e21_V_per_m2": 1.43, "asymmetry": 0.16, "Vzz_axis": "at 90° to its shortest bond (to N)", "isotope": "14N", "quadrupole_coupling_size_MHz": 0.706, "highest_NQR_line_MHz": 0.558}, "N2": {"Vzz_1e21_V_per_m2": 1.07, "asymmetry": 0.96, "Vzz_axis": "at 89° to its shortest bond (to N)", "isotope": "14N", "quadrupole_coupling_size_MHz": 0.528, "highest_NQR_line_MHz": 0.523}}}, "ground_state": {"method": "r²SCAN", "program": "dft", "energy_above_hull_meV_per_atom": 31, "magnetic_order": "none"}, "notes_on_the_results": {"notes": ["At N1, a coarser mesh of k-points changes the gradient by 6%.", "At N2, a coarser mesh of k-points changes the gradient by 8%.", "By Löwdin's projections, N1's p orbital along the axis of Vzz holds 1.26 electrons, and the two across it 1.26 each on average; N2's p orbital along the axis of Vzz holds 1.27 electrons, and the two across it 1.26 each on average. These counts move charge from anions to cations, so they compare only between sites with like neighbours, and to about 0.03 electron. In our tests an imbalance of under 0.2 electron followed the gradient poorly.", "At Ba and La, a coarser mesh of k-points may change the gradient by up to a quarter, or by 0.04 × 10²¹ V/m² where it is small.", "Where the asymmetry is near 1, Vzz's sign and axis say little."]}, "run_times": {"this_property": ["r²SCAN single point with electric field gradients, 2 runs (6 atoms): 19 s (1,944 k-points) and 30 s (4,000 k-points) on 16 vCPUs (AMD EPYC).", "r²SCAN single point (6 atoms, 864 k-points): 39 s on 4 vCPUs (AMD EPYC).", "Together these used 16 vCPU-minutes."]}}